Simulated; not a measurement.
{"formula": "Ba6MgIn2", "space_group": "C2/m", "property": "Bader charges", "method": {"name": "r²SCAN, with Bader's analysis of the density", "program": "our DFT code", "known_error": "In our tests on over 100 crystals, our DFT code's and VASP's mean charges of an element differed by 0.01 e in the median, and by about 0.3 e at most, in perchlorates, where our DFT code's match a calculation with all the electrons."}, "notes": ["Sites are numbered by element in the order of the structure's list, and are given only where an element's atoms differ by 0.05 e or more.", "A Bader charge is not an oxidation state: in a salt it's usually smaller, and in an alloy it also counts how the atoms share the space.", "Our own script averages the atoms' charges, and gives any maximum of the density on a bond between two like atoms of a non-metal or metalloid to those atoms."], "caution": "Some of these results are doubtful; see the notes after them.", "structure": {"cell": {"a": 9.288, "b": 10.819, "c": 9.309, "beta": 111.43}, "sites": [["Ba", "4i", 0.1875, 0, 0.454], ["Ba", "8j", 0.0618, 0.3112, 0.8084], ["Mg", "2a", 0, 0, 0], ["In", "4i", 0.2217, 0, 0.8419]], "relaxed_in": "r²SCAN", "starting_structure": "a calculated one from the Alexandria database"}, "values": {"mean_charges_e": null}, "ground_state": {"method": "r²SCAN", "program": "our DFT code", "energy_above_hull_meV_per_atom": 41, "magnetic_order": "ferromagnetic", "kind_of_order_is_decided_in_this_method": false}, "notes_on_the_results": {"notes": ["A run for this analysis departs from the ground state's: a moment differs by 0.82 μB. So one of the two isn't converged, or they are in different states. For that reason its figures, which follow, don't count as the crystal's values.", "Bader charges, in e, as each element's mean: Ba +0.74, Mg +0.15 and In −2.30.", "Where an element's atoms differ, their charges by site are: Ba1 +0.43 and Ba2 +0.89.", "The atoms' regions have mean volumes, in Å³, of: Ba 45.7, Mg 33.4 and In 63.9.", "The remaining notes are on the crystal's structure and ground state.", "DFT often gives a metal weak moments that the real one lacks, so this one's may not be real."]}, "run_times": {"this_property": ["Our DFT code, r²SCAN single point with Bader charges (9 atoms, 245 k-points, spin-polarised): 1.7 min on 16 vCPUs (AMD EPYC)."]}}